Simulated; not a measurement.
{"formula": "Ag3NbSe4", "space_group": "P-43m", "property": "phonon spectrum", "method": {"name": "harmonic phonons by finite displacements in r²SCAN+rVV10", "program": "The DFT code for the forces and phonopy 4.13 for the interpolation, with our own scripts for the force constants and sums", "known_error": "In our tests of r²SCAN on insulators without moments, the highest optical frequency at Γ, without any longitudinal shift, was typically 1.3% from the measured one (91 crystals) and the entropy at 298 K 1.2% (62), with nine in ten within about 6 and 4%, but one soft polar mode was 30% too low."}, "notes": ["The force constants are from frozen waves at 5 distinct wavevectors, on a superlattice that is at least 17 Å across.", "The LO–TO splitting is from Born charges and ε∞ found by perturbation theory with r²SCAN.", "The optical frequencies at Γ are without the shift of the longitudinal modes.", "The sums over the modes are given whether or not the crystal survives to each temperature, and leave out anharmonicity and thermal expansion.", "An instability between the calculated wavevectors could be missed, as could a weak one to a uniform strain.", "The Debye temperature is that of a Debye spectrum with the same mean frequency, and can lie far from the usual one, which rests on the sound waves.", "The dispersion's lines are in the reciprocal axes of the conventional cell, and run from Γ up to the wave that doubles the primitive cell. A point with * is interpolated, which is least sure for the lowest branches, and can make a real mode imaginary. At ζ = 0 the longitudinal modes have their shift for that direction.", "The remaining notes are on the crystal's structure and ground state.", "r²SCAN+rVV10 puts Cu's and Ag's filled d levels too high, so such a compound's gap is typically 0.6 to 1.1 eV too narrow, and can close."], "values": {"has_imaginary_modes": false, "highest_frequency_cm-1": 289, "optical_frequencies_at_gamma_cm-1": [36, 36, 36, 103, 103, 103, 116, 116, 116, 166, 166, 166, 173, 173, 182, 182, 182, 224, 281, 281, 281], "highest_longitudinal_frequency_at_gamma_cm-1": 286, "frequencies_at_zone_boundary_cm-1": {"M": [13, 32, 37, 37, 58, 58, 82, 102, 107, 118, 121, 121, 160, 166, 166, 174, 174, 174, 184, 186, 228, 284, 286, 286], "X": [17, 17, 36, 36, 40, 57, 96, 102, 102, 116, 116, 121, 163, 163, 168, 171, 171, 181, 184, 184, 226, 281, 281, 285], "R": [18, 18, 18, 61, 61, 61, 81, 81, 120, 123, 123, 123, 163, 163, 163, 177, 177, 177, 183, 183, 229, 289, 289, 289]}, "dispersion_cm-1": {"(ζ, 0, 0)": {"ζ = 0": [0, 0, 0, 36, 36, 36, 103, 103, 103, 116, 116, 117, 166, 166, 166, 173, 173, 182, 182, 182, 224, 281, 281, 286], "ζ = 1/8*": [7, 7, 21, 35, 35, 36, 103, 103, 103, 116, 116, 117, 165, 165, 166, 173, 173, 182, 182, 182, 224, 281, 281, 286], "ζ = 1/4*": [13, 13, 36, 36, 38, 39, 100, 103, 103, 116, 116, 119, 164, 164, 167, 172, 172, 181, 183, 183, 225, 281, 281, 286], "ζ = 3/8*": [16, 16, 36, 36, 40, 52, 98, 102, 102, 116, 116, 120, 164, 164, 168, 171, 171, 181, 184, 184, 226, 282, 282, 286], "ζ = 1/2": [17, 17, 36, 36, 40, 57, 96, 102, 102, 116, 116, 121, 163, 163, 168, 171, 171, 181, 184, 184, 226, 281, 281, 285]}, "(ζ, ζ, 0)": {"ζ = 0": [0, 0, 0, 36, 36, 36, 103, 103, 103, 116, 116, 117, 166, 166, 166, 173, 173, 182, 182, 182, 224, 281, 281, 286], "ζ = 1/8*": [11, 18, 25, 35, 36, 37, 101, 103, 104, 116, 116, 118, 165, 166, 166, 172, 172, 181, 182, 183, 224, 281, 281, 286], "ζ = 1/4*": [20, 27, 35, 38, 40, 45, 95, 102, 105, 117, 118, 119, 163, 165, 166, 172, 172, 179, 184, 184, 226, 282, 283, 286], "ζ = 3/8*": [20, 28, 37, 39, 52, 55, 87, 102, 107, 118, 120, 120, 161, 166, 166, 172, 173, 177, 184, 185, 227, 284, 285, 286], "ζ = 1/2": [13, 32, 37, 37, 58, 58, 82, 102, 107, 118, 121, 121, 160, 166, 166, 174, 174, 174, 184, 186, 228, 284, 286, 286]}, "(ζ, ζ, ζ)": {"ζ = 0": [0, 0, 0, 36, 36, 36, 103, 103, 103, 116, 116, 117, 166, 166, 166, 173, 173, 182, 182, 182, 224, 281, 281, 286], "ζ = 1/8*": [19, 19, 28, 34, 37, 37, 101, 101, 105, 116, 116, 118, 165, 165, 165, 172, 172, 181, 183, 183, 225, 282, 282, 286], "ζ = 1/4": [28, 28, 30, 44, 44, 48, 94, 94, 110, 119, 119, 120, 164, 164, 164, 173, 173, 179, 184, 184, 227, 284, 284, 287], "ζ = 3/8*": [23, 24, 24, 55, 55, 58, 86, 86, 117, 122, 122, 122, 163, 163, 163, 175, 175, 177, 184, 184, 228, 287, 287, 289], "ζ = 1/2": [18, 18, 18, 61, 61, 61, 81, 81, 120, 123, 123, 123, 163, 163, 163, 177, 177, 177, 183, 183, 229, 289, 289, 289]}}, "density_of_states": {"bin_width_cm-1": 20, "percent_of_modes": [2, 15, 8, 0, 6, 14, 5, 0, 24, 9, 0, 4, 0, 0, 12]}, "mean_frequency_cm-1": 139, "mean_frequency_by_element_cm-1": {"Ag": 92, "Nb": 213, "Se": 156}, "debye_temperature_of_the_mean_frequency_K": 267, "widest_gap_cm-1": 52, "branch_groups": [{"branches": 6, "range_cm-1": [0, 61], "kinetic_energy_percent": {"Ag": 61, "Se": 34}}, {"branches": 6, "range_cm-1": [81, 123], "kinetic_energy_percent": {"Ag": 59, "Se": 27, "Nb": 14}}, {"branches": 8, "range_cm-1": [160, 186], "kinetic_energy_percent": {"Se": 78, "Ag": 21}}, {"branches": 1, "range_cm-1": [224, 229], "kinetic_energy_percent": {"Se": 95}}, {"branches": 3, "range_cm-1": [281, 289], "kinetic_energy_percent": {"Nb": 61, "Se": 37}}], "zero_point_energy_meV_per_atom": 25.9, "vibrational_free_energy_meV_per_atom": {"50 K": 24, "100 K": 17, "200 K": -9, "298 K": -47, "600 K": -205, "1000 K": -475}, "vibrational_entropy_J_per_K_mol_atoms": {"50 K": 8.2, "100 K": 17.9, "200 K": 32.0, "298 K": 41.2, "600 K": 58.2, "1000 K": 70.9}, "isochoric_heat_capacity_J_per_K_mol_atoms": {"50 K": 10.1, "100 K": 17.6, "200 K": 22.5, "298 K": 23.8, "600 K": 24.6, "1000 K": 24.8}, "isochoric_specific_heat_at_298_K_J_per_g_K": 0.26, "mean_on_site_force_constant_N_per_m": {"Ag": 73, "Nb": 296, "Se": 136}, "rms_displacement_along_one_axis_at_298_K_Å": {"Ag": 0.181, "Nb": 0.11, "Se": 0.147}, "rms_displacement_along_one_axis_at_0_K_Å": {"Ag": 0.052, "Nb": 0.037, "Se": 0.047}}, "structure": {"cell": {"a": 6.126}, "sites": [["Ag", "3c", 0, 0.5, 0.5], ["Nb", "1b", 0.5, 0.5, 0.5], ["Se", "4e", 0.2658, 0.2658, 0.2658]], "relaxed_in": "r²SCAN+rVV10", "starting_structure": "a calculated one, made by putting other elements into a structure from the Materials Project or the Crystallography Open Database and relaxing it with the learned potential PET-OMat"}, "ground_state": {"method": "r²SCAN+rVV10", "program": "dft", "energy_above_hull_meV_per_atom": 23, "magnetic_order": "none"}, "notes_on_the_results": {"notes": ["The zone's boundary is listed only where a wave doubles the cell. The softest mode there has 66% of its kinetic energy on Ag and 34% on Se. Ag moves furthest."]}, "run_times": {"this_property": ["r²SCAN+rVV10 single point (8 atoms, 128 k-points): 17 s on 4 vCPUs (AMD EPYC).", "r²SCAN+rVV10 single point, 21 runs: from 10 s (8 atoms, 128 k-points) to 58 s (32 atoms, 32 k-points) on 16 vCPUs, summing to 9.3 min.", "r²SCAN DFPT permittivity and Born charges with their ground state (8 atoms, 5×5×5 k-mesh, further k-points of its own for the field's response): 16 s on 16 vCPUs (AMD EPYC).", "phonopy, phonon spectrum and thermal properties from given force constants (8 atoms): 1 s on 4 vCPUs (Intel Xeon).", "phonopy, phonon density of states from given force constants (8 atoms): 1 s on 4 vCPUs (Intel Xeon).", "phonopy, phonon dispersion from given force constants (8 atoms): 2 s on 4 vCPUs (Intel Xeon).", "Together these used 2.6 vCPU-hours."]}}